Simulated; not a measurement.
{"formula": "Sr3MoO6", "space_group": "C2/m", "property": "relaxed structure and formation energy", "method": {"name": "r²SCAN", "program": "our DFT code", "known_error": "On oxides and halides in our tests, it missed measured formation enthalpies by 0.07 eV per atom and volumes by 1% on average. Its competing phases and elements may have used any of our builds. Put on one zero, their energies agreed within 0.13 meV per atom in nine of ten, but about one magnetic run in fifty ended in another state."}, "notes": ["A learned potential took the relaxation's first steps, and DFT finished it. No distortion of lower symmetry was looked for, except any that an order of spins or orbitals brings, so the crystal may be unstable against one.", "The hull is built from a list of measured and predicted phases of these elements, in the same method. Most of those were relaxed by a learned potential and then loosely by DFT, which in a few left the potential's cell as it was.", "In our tests the cohesive energies of 22 transition metals missed by 0.4 eV per atom on average, and a compound carries its elements' errors in proportion.", "A label such as Sr1 counts that element's sites, in the structure's order.", "The formation energy is relative to fcc Sr (ferromagnetic in r²SCAN, unlike the real metal; the moments lower that metal by about 8 meV per Sr atom), bcc Mo and O₂ molecules.", "The gap in r²SCAN is typically 20 to 30% too narrow, by our tests."], "values": {"formation_energy_eV_per_atom": -2.841, "energy_above_hull_meV_per_atom": 32, "cohesive_energy_eV_per_atom": 5.65, "band_gap_eV": 2.58, "gap_is_direct": false, "least_direct_gap_eV": 2.81, "density_g_per_cm3": 5.1, "volume_Å3_per_atom": 14.8, "magnetic_order": "none", "dimensions_of_bonding": 3, "is_polar": false, "nearest_neighbours_Å": {"Mo–O": 1.92, "Sr–O": 2.41}, "neighbours": {"Sr1": "6 O (4 at 2.41 and 2 at 2.48 Å) [SrO₆ octahedron, angles 83 to 97°]", "Sr2": "7 O (5 at 2.52 to 2.57 and 2 at 3.05 Å) [2 more O at 3.30 Å]", "Mo": "6 O (4 at 1.92 and 2 at 1.93 Å) [MoO₆ octahedron]", "O1": "1 Mo at 1.93 Å and 4 Sr (1 at 2.48, 1 at 2.52 and 2 at 3.05 Å)", "O2": "1 Mo at 1.92 Å and 3 Sr (1 at 2.41, 1 at 2.53 and 1 at 2.57 Å)"}, "shortest_distances_of_other_pairs_Å": {"Sr–Mo": 3.49, "Sr–Sr": 3.61}, "lowest_mixture_of_other_formulas": [{"formula": "SrMoO4", "space_group": "I4_1/a", "share_of_atoms": 0.6, "formation_energy_eV_per_atom": -2.772, "structure_is_from": "the Materials Project"}, {"formula": "SrO", "space_group": "Fm-3m", "share_of_atoms": 0.4, "formation_energy_eV_per_atom": -2.976, "structure_is_from": "the Materials Project"}], "energy_above_that_mixture_meV_per_atom": 12}, "structure": {"cell": {"a": 10.072, "b": 5.887, "c": 5.981, "beta": 123.44}, "sites": [["Sr", "2a", 0, 0, 0], ["Sr", "4i", 0.2442, 0, 0.7227], ["Mo", "2d", 0, 0.5, 0.5], ["O", "4i", 0.2882, 0, 0.1796], ["O", "8j", 0.064, 0.271, 0.3481]], "relaxed_in": "r²SCAN", "before_relaxation": {"source": "a calculated one from the Alexandria database", "space_group": "C2/m", "cell": {"a": 10.204, "b": 5.978, "c": 6.028, "beta": 123.4}, "sites": [["Sr", "2a", 0, 0, 0], ["Sr", "4i", 0.2449, 0, 0.7208], ["Mo", "2d", 0, 0.5, 0.5], ["O", "4i", 0.2879, 0, 0.176], ["O", "8j", 0.0653, 0.2706, 0.348]]}}, "repeats": [{"of": "relaxation and ground state", "report": ["VASP relaxed Sr₃MoO₆ again in r²SCAN, from our DFT code's structure but with its own starting spins, with VASP's own PAW files and energies of the elements. Our DFT code's values are in brackets.", "It has space group C2/m, with a = 10.072 Å (10.072 Å), b = 5.887 Å (5.887 Å), c = 5.981 Å (5.981 Å), β = 123.45° (123.44°).", "Formation energy: −2.853 eV per atom (−2.841).", "Volume: 14.80 Å³ per atom (14.80).", "Gap: 2.57 eV (2.58)."], "run_times": {"this_calculation": ["The learned potential PET-OMat, finite-difference Hessian to precondition DFT's relaxation (10 atoms): 11 s on 4 vCPUs (AMD EPYC)."]}}], "notes_on_the_results": {"notes": ["Through its 6 O, Sr1 shares edges with 6 Sr, and corners with 2 Sr (Sr–O–Sr 94°) and 6 Mo. Through its 7 O, Sr2 shares edges with 7 Sr and 3 Mo, and corners with 3 Sr and 1 Mo. Through its 6 O, Mo shares edges with 6 Sr, and corners with 8 Sr.", "The crystal lies 32 meV per atom above another structure of this formula, one built by analogy with a form of Sr₃WO₆, in space group P1. That structure has a formation energy of −2.873 eV per atom and 14.2 Å³ per atom, and is listed with 60 atoms in its primitive cell. On its own mesh of k-points, that structure's gap is 2.6 eV in r²SCAN.", "No moments survive from a start with parallel spins.", "The band gap is indirect, from the zone-boundary point k = (0, 0, 0.5) to the zone-boundary point k = (1, 0, 0). The least direct gap lies at the zone-boundary point k = (1, 0, 0). Here k is in the reciprocal axes of the conventional cell."]}, "run_times": {"relaxation_and_ground_state": ["The learned potential PET-MAD, first guess at the structure, which DFT may not use (10 atoms): 12 s on 4 vCPUs (AMD EPYC).", "Our DFT code, r²SCAN single point, 2 runs (10 atoms): 9 s (4×4×4 k-mesh, spin-polarised) and 13 s (294 k-points) on 4 vCPUs (AMD EPYC).", "Our DFT code, r²SCAN relaxation (10 atoms, 4×4×4 k-mesh, 4 steps): 10 s on 4 vCPUs (AMD EPYC).", "Our DFT code, r²SCAN single point with band energies, 3 runs (10 atoms, 4×4×4 k-mesh): from 8 s (bands at 33 k-points) to 14 s (bands at 135 k-points) on 4 vCPUs (AMD EPYC), summing to 30 s.", "Together these used 4.9 vCPU-minutes."]}}